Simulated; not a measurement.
{"formula": "TaMoPt2", "space_group": "Pmm2", "property": "relaxed structure and formation energy", "method": {"name": "r²SCAN", "program": "dft", "known_error": "On alloys and other crystals with few anions or none in our tests, it missed measured formation enthalpies by 0.05 eV per atom and volumes by 1.5% on average. Its competing phases and elements may have used any of our builds. Put on one zero, their energies agreed within 0.13 meV per atom in nine of ten, but about one magnetic run in fifty ended in another state."}, "notes": ["A learned potential took the relaxation's first steps, and DFT finished it. No distortion of lower symmetry was looked for, except any that an order of spins or orbitals brings, so the crystal may be unstable against one.", "The values with spin–orbit coupling rest on a further run, with no atom moved. All the others leave it out.", "The hull is built from a list of measured and predicted phases of these elements, in the same method. Most of those were relaxed by a learned potential and then loosely by DFT, which in a few left the potential's cell as it was.", "In our tests the cohesive energies of 22 transition metals missed by 0.4 eV per atom on average, and a compound carries its elements' errors in proportion.", "The states at the Fermi level are averaged over about 0.1 eV.", "A label such as Pt1 counts that element's sites, in the structure's order.", "The formation energy is relative to bcc Ta, bcc Mo and fcc Pt.", "Our list of phases has no other structure of this formula, so none was compared."], "values": {"formation_energy_eV_per_atom": -0.534, "energy_above_hull_meV_per_atom": 79, "cohesive_energy_eV_per_atom": 6.77, "band_gap_eV": 0.0, "states_at_fermi_level_per_eV_per_atom": 0.41, "unenhanced_sommerfeld_coefficient_mJ_per_K2_per_mol_of_atoms": 0.96, "density_g_per_cm3": 17.72, "volume_Å3_per_atom": 15.63, "magnetic_order": "none", "formation_energy_with_spin_orbit_eV_per_atom": -0.531, "band_gap_with_spin_orbit_eV": 0.0, "states_at_fermi_level_with_spin_orbit_per_eV_per_atom": 0.41, "dimensions_of_bonding": 3, "is_polar": true, "nearest_neighbours_Å": {"Mo–Pt": 2.76, "Pt–Pt": 2.76, "Ta–Ta": 2.76}, "neighbours": {"Ta": "2 Ta at 2.76 Å, 8 Pt (4 at 2.79, 2 at 2.82 and 2 at 2.88 Å) and 2 Mo at 2.83 Å [anticuboctahedron]", "Mo": "8 Pt (4 at 2.76, 2 at 2.81 and 2 at 2.89 Å), 2 Mo at 2.76 Å and 2 Ta at 2.83 Å [anticuboctahedron]", "Pt1": "4 Mo at 2.76 Å, 4 Pt (2 at 2.76 and 2 at 2.83 Å) and 4 Ta (2 at 2.82 and 2 at 2.88 Å) [anticuboctahedron]", "Pt2": "4 Pt (2 at 2.76 and 2 at 2.83 Å), 4 Ta at 2.79 Å and 4 Mo (2 at 2.81 and 2 at 2.89 Å) [anticuboctahedron]"}, "lowest_mixture_of_other_formulas": [{"formula": "TaPt2", "space_group": "Cmcm", "share_of_atoms": 0.75, "formation_energy_eV_per_atom": -0.817, "structure_is_from": "the Materials Project"}, {"formula": "Mo", "share_of_atoms": 0.25}], "energy_above_that_mixture_meV_per_atom": 79}, "structure": {"cell": {"a": 2.764, "b": 4.538, "c": 4.984}, "sites": [["Ta", "1a", 0, 0, 0], ["Mo", "1b", 0, 0.5, 0.3405], ["Pt", "1c", 0.5, 0, 0.4927], ["Pt", "1d", 0.5, 0.5, 0.8307]], "relaxed_in": "r²SCAN", "before_relaxation": {"source": "a calculated one from the Alexandria database", "space_group": "Pmm2", "cell": {"a": 2.786, "b": 4.567, "c": 5.008}, "sites": [["Ta", "1a", 0, 0, 0], ["Mo", "1b", 0, 0.5, 0.3405], ["Pt", "1c", 0.5, 0, 0.4932], ["Pt", "1d", 0.5, 0.5, 0.8306]]}}, "notes_on_the_results": {"notes": ["No lower state came from starting with parallel or opposed spins."]}, "run_times": {"relaxation_and_ground_state": ["The learned potential PET-MAD, first guess at the structure, which DFT may not use (4 atoms): 13 s on 4 vCPUs (Intel Xeon).", "r²SCAN single point, 13 runs: from 6 s (4 atoms, 560 k-points, light settings) to 53 s (8 atoms, 280 k-points, spin-polarised, light settings) on 4 vCPUs (Intel Xeon), summing to 4.8 min.", "r²SCAN relaxation (4 atoms, 600 k-points, 6 steps): 28 s on 4 vCPUs (Intel Xeon).", "r²SCAN relaxation (4 atoms, 3,300 k-points, 5 steps): 19 s on 16 vCPUs (Intel Xeon).", "r²SCAN single point with band energies (4 atoms, 672 k-points, bands at 545 k-points): 30 s on 4 vCPUs (Intel Xeon).", "r²SCAN single point with density of states (4 atoms, 2,592 k-points): 47 s on 4 vCPUs (Intel Xeon).", "r²SCAN+SOC single point with density of states (4 atoms, 2,592 k-points): 50 s on 16 vCPUs (Intel Xeon).", "Together these used 45 vCPU-minutes."]}}